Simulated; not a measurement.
{"formula": "MgInF3", "space_group": "C2/m", "property": "phonon spectrum", "method": {"name": "harmonic phonons by finite displacements in r²SCAN+rVV10", "program": "The DFT code for the forces and phonopy 4.13 for the interpolation, with our own scripts for the force constants and sums", "known_error": "In our tests of r²SCAN on insulators without moments, the highest optical frequency at Γ, without any longitudinal shift, was typically 1.3% from the measured one (91 crystals) and the entropy at 298 K 1.2% (62), with nine in ten within about 6 and 4%, but one soft polar mode was 30% too low."}, "notes": ["The force constants are from frozen waves at 6 distinct wavevectors, on a superlattice that is at least 7 Å across. One further wave was calculated apart, and the interpolation doesn't use it.", "The LO–TO splitting is from Born charges and ε∞ found by perturbation theory with r²SCAN.", "The optical frequencies at Γ are without the shift of the longitudinal modes.", "The sums over the modes are given whether or not the crystal survives to each temperature, and leave out anharmonicity and thermal expansion.", "An instability between the calculated wavevectors could be missed, as could a weak one to a uniform strain.", "The Debye temperature is that of a Debye spectrum with the same mean frequency, and can lie far from the usual one, which rests on the sound waves.", "The dispersion's lines are in the reciprocal axes of the conventional cell, and run from Γ up to the wave that doubles the primitive cell. A point with * is interpolated, which is least sure for the lowest branches, and can make a real mode imaginary. At ζ = 0 the longitudinal modes have their shift for that direction. On a superlattice under 10 Å across, a low mode with * can be off by half or more, as one was in our test of HfVGe. Here the interpolation may well make the lowest modes too soft.", "Wavevectors q are in the reciprocal axes of the conventional cell.", "The remaining notes are on the crystal's structure and ground state.", "The gap of a halide in r²SCAN+rVV10 is typically 25 to 35% too narrow, by our tests."], "caution": "Some of these results are doubtful; see the notes after them.", "values": {"has_imaginary_modes": null, "highest_frequency_cm-1": 599, "optical_frequencies_at_gamma_cm-1": [34, 38, 62, 90, 94, 114, 123, 145, 158, 164, 192, 222, 230, 265, 269, 296, 301, 305, 355, 368, 381, 417, 452, 487, 498, 510, 538], "highest_longitudinal_frequency_at_gamma_cm-1": 599, "frequencies_at_zone_boundary_cm-1": {"q = (0, 0, 1/2)": [15, 21, 33, 39, 40, 56, 86, 109, 124, 132, 146, 158, 161, 193, 232, 234, 267, 269, 298, 301, 305, 355, 368, 393, 431, 452, 498, 507, 538, 587], "q = (1, 0, 0)": [19, 37, 50, 52, 68, 82, 85, 90, 118, 144, 159, 160, 169, 182, 190, 220, 248, 263, 294, 302, 353, 353, 388, 392, 435, 476, 496, 505, 520, 539], "q = (1, 0, 1/2)": [19, 37, 39, 57, 74, 84, 84, 87, 118, 137, 156, 161, 172, 183, 192, 217, 250, 268, 294, 301, 350, 358, 367, 389, 436, 468, 496, 505, 539, 549], "q = (1/2, 1/2, 0)": [41, 50, 54, 61, 64, 75, 81, 82, 143, 150, 152, 164, 191, 234, 239, 255, 267, 301, 305, 308, 327, 335, 389, 394, 453, 460, 481, 484, 512, 518], "q = (1/2, 1/2, 1/2)": [43, 48, 49, 61, 70, 72, 90, 93, 136, 144, 153, 164, 195, 225, 240, 256, 265, 304, 305, 309, 327, 335, 389, 394, 454, 461, 480, 481, 512, 518]}, "dispersion_cm-1": {"(ζ, 0, 0)": {"ζ = 0": [0, 0, 0, 34, 38, 62, 94, 101, 114, 123, 145, 158, 164, 192, 228, 230, 269, 278, 296, 301, 306, 355, 368, 388, 452, 479, 498, 510, 517, 538], "ζ = 1/2*": [20, 23, 37, 43, 60, 69, 82, 102, 120, 125, 145, 160, 163, 190, 203, 233, 264, 276, 285, 302, 325, 352, 380, 401, 442, 485, 494, 497, 524, 538], "ζ = 1": [19, 37, 50, 52, 68, 82, 85, 90, 118, 144, 159, 160, 169, 182, 190, 220, 248, 263, 294, 302, 353, 353, 388, 392, 435, 476, 496, 505, 520, 539]}, "(0, ζ, 0)": {"ζ = 0": [0, 0, 0, 38, 62, 81, 90, 94, 114, 123, 146, 158, 164, 192, 222, 265, 269, 278, 296, 301, 305, 355, 368, 381, 417, 452, 487, 510, 529, 538], "ζ = 1/2*": [39, 50, 51, 61, 63, 73, 84, 85, 148, 150, 157, 162, 174, 228, 257, 257, 272, 291, 302, 309, 328, 335, 382, 398, 449, 464, 482, 490, 508, 516], "ζ = 1": [19, 37, 50, 52, 68, 82, 85, 90, 118, 144, 159, 160, 169, 182, 190, 220, 248, 263, 294, 302, 353, 353, 388, 392, 435, 476, 496, 505, 520, 539]}, "(0, 0, ζ)": {"ζ = 0": [0, 0, 0, 34, 38, 62, 94, 106, 123, 134, 145, 158, 164, 192, 230, 239, 266, 269, 296, 301, 305, 355, 368, 392, 430, 452, 498, 510, 538, 587], "ζ = 1/4*": [11, 15, 26, 34, 38, 60, 89, 108, 123, 133, 145, 160, 161, 192, 231, 237, 266, 269, 297, 301, 305, 355, 368, 392, 430, 452, 498, 509, 538, 587], "ζ = 1/2": [15, 21, 33, 39, 40, 56, 86, 109, 124, 132, 146, 158, 161, 193, 232, 234, 267, 269, 298, 301, 305, 355, 368, 393, 431, 452, 498, 507, 538, 587]}}, "density_of_states": {"bin_width_cm-1": 40, "percent_of_modes": [5, 15, 7, 11, 6, 5, 8, 9, 7, 6, 2, 5, 8, 5, 0]}, "mean_frequency_cm-1": 249, "mean_frequency_by_element_cm-1": {"Mg": 360, "In": 70, "F": 272}, "debye_temperature_of_the_mean_frequency_K": 477, "widest_gap_cm-1": 10, "branch_groups": [{"branches": 24, "range_cm-1": [0, 407], "kinetic_energy_percent": {"F": 61, "In": 25, "Mg": 14}}, {"branches": 6, "range_cm-1": [417, 599], "kinetic_energy_percent": {"F": 55, "Mg": 45}}], "zero_point_energy_meV_per_atom": 46.3, "vibrational_free_energy_meV_per_atom": {"50 K": 45, "100 K": 41, "200 K": 24, "298 K": -2, "600 K": -122, "1000 K": -339}, "vibrational_entropy_J_per_K_mol_atoms": {"50 K": 4.8, "100 K": 10.9, "200 K": 21.5, "298 K": 29.5, "600 K": 45.6, "1000 K": 58.0}, "isochoric_heat_capacity_J_per_K_mol_atoms": {"50 K": 6.4, "100 K": 11.8, "200 K": 18.6, "298 K": 21.5, "600 K": 24.0, "1000 K": 24.6}, "isochoric_specific_heat_at_298_K_J_per_g_K": 0.547, "mean_on_site_force_constant_N_per_m": {"Mg": 213, "In": 56, "F": 104}, "rms_displacement_along_one_axis_at_298_K_Å": null, "rms_displacement_along_one_axis_at_0_K_Å": null, "rms_displacement_by_axis_at_298_K_Å": null}, "structure": {"cell": {"a": 9.688, "b": 3.886, "c": 8.736, "beta": 105.75}, "sites": [["Mg", "4i", 0.1296, 0, 0.4344], ["In", "4i", 0.3538, 0, 0.15], ["F", "4i", 0.0815, 0, 0.6466], ["F", "4i", 0.1574, 0, 0.2267], ["F", "4i", 0.3429, 0, 0.5394]], "relaxed_in": "r²SCAN+rVV10", "starting_structure": "a calculated one from the Alexandria database"}, "ground_state": {"method": "r²SCAN+rVV10", "program": "dft", "energy_above_hull_meV_per_atom": 94, "magnetic_order": "none"}, "notes_on_the_results": {"notes": ["No mode is imaginary at the wavevectors that were calculated. Between them the interpolation dips to 18i cm⁻¹ in a few modes, which is probably its own error. Calculated directly at q = (1, 1/5, 0), where it gave 18i, the lowest mode is 35 cm⁻¹. At its other dips, calculated directly, the lowest mode is 21 cm⁻¹ at q = (3/8, 1/8, 0).", "The zone's boundary is listed only where a wave doubles the cell. The softest mode there has 60% of its kinetic energy on In, 28% on F and 12% on Mg, and moves the atoms mostly along a.", "The displacements are unsettled and may be far off, and the sums at 50 to 200 K are less sure than the rest, since they rest on the longest waves, which the interpolation makes too soft.", "A mode at Γ or on the zone's boundary is too soft, beside the calculation's noise, to be sure of its frequency or that it's real."]}, "run_times": {"this_property": ["r²SCAN+rVV10 single point, 3 runs (10 atoms): from 15 s to 24 s (both of those: 192 k-points) on 4 vCPUs (AMD EPYC), summing to 54 s.", "r²SCAN+rVV10 single point, 105 runs: from 6 s (10 atoms, 192 k-points) to 79 s (80 atoms, 24 k-points) on 16 vCPUs, summing to 40 min.", "r²SCAN DFPT permittivity and Born charges with their ground state (10 atoms, 98 k-points, further k-points of its own for the field's response): 28 s on 16 vCPUs (AMD EPYC).", "phonopy, phonon spectrum and thermal properties from given force constants (10 atoms): 4 s on 4 vCPUs (AMD EPYC).", "phonopy, phonon density of states from given force constants (10 atoms): 3 s on 4 vCPUs (AMD EPYC).", "phonopy, phonon dispersion from given force constants (10 atoms): 2 s on 4 vCPUs (AMD EPYC).", "Together these used 11 vCPU-hours."]}}